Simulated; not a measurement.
{"formula": "LiY(BH4)4", "space_group": "P-42m", "property": "large polarons", "method": {"name": "r²SCAN+rVV10, by Fröhlich's model and Feynman's solution of it, from the band masses, the Born charges and the vibrations at Γ, with the response to a field in r²SCAN", "program": "dft", "known_error": "In our tests on six simple semiconductors and halides, the electrons' coupling lay within 20% of the value that follows from measurements in five (listed by Devreese, arXiv:cond-mat/0004497) and was half of it in CuCl (whose measured phonon we took from memory), and holes, edges of d or f bands and compounds of Pb, Bi or Po weren't tested."}, "notes": ["Masses are in electron masses, at the polar phonons' energy from each band edge, and α is the Fröhlich coupling. The model leaves out short-range forces, which can trap a carrier whatever its α.", "Here k is in the reciprocal vectors of the cell that is given.", "The remaining notes are on the crystal's structure and ground state.", "The gap in r²SCAN+rVV10 is typically 20 to 30% too narrow, by our tests."], "caution": "Some of these results are doubtful; see the notes after them.", "values": {"electron_frohlich_coupling": 4.11, "electron_polaron_binding_meV": 226, "electron_polaron_mass_m_e": 7.9, "hole_frohlich_coupling": null, "hole_polaron_binding_meV": null, "hole_polaron_mass_m_e": null, "mean_longitudinal_polar_phonon_meV": 52}, "structure": {"cell": {"a": 6.127, "c": 5.538}, "sites": [["Li", "1a", 0, 0, 0], ["Y", "1d", 0.5, 0.5, 0], ["B", "4n", 0.2517, 0.2517, 0.2197], ["H", "4n", 0.131, 0.131, 0.3258], ["H", "4n", 0.2344, 0.2344, 0.9974], ["H", "8o", 0.2131, 0.4442, 0.2664]], "relaxed_in": "r²SCAN+rVV10", "starting_structure": "a calculated one from the Materials Project"}, "ground_state": {"method": "r²SCAN+rVV10", "program": "dft", "energy_above_hull_meV_per_atom": 15, "magnetic_order": "none"}, "notes_on_the_results": {"notes": ["ε∞ is 2.52 and ε₀ is 4.03, and 1/ε∞ − 1/ε₀, as a mean over directions, is 0.146. The longitudinal polar modes that screen most lie between 23 and 149 meV. One mean stands for them only roughly.", "Electrons, at a point near k = (0.2, 0.07, 0): the conductivity mass is 2.6, and α uses ⟨√m⟩² = 2.8. Summed over the polar modes, α is 4.11, and with a mean phonon of 52 meV the length √(ħ/2mω) is 5.2 Å. The polaron is bound by 226 meV, and its mass is 7.9. So heavy a carrier, with so short a length, may really be a small polaron, which this model doesn't describe.", "Holes, at M: the conductivity mass is 2.2, and α uses ⟨√m⟩² = 2.2. Summed over the polar modes, α is 3.71, and with a mean phonon of 52 meV the length √(ħ/2mω) is 5.7 Å. The polaron is bound by 202 meV, and its mass is 5.2. So heavy a carrier, with so short a length, may really be a small polaron, which this model doesn't describe. None of these numbers for the holes counts as a value, since in r²SCAN+rVV10 another valley at R, or a flat stretch of the band, lies within 0.05 eV of their edge, and the model leaves that out.", "The lowest vibration at Γ, at 37 cm⁻¹, is too near zero to tell whether the crystal would distort.", "The stiffness against its softest strain is too small, or too uncertain, to tell whether the structure is mechanically stable."]}, "run_times": {"this_property": ["r²SCAN+rVV10 finite-difference Γ-point phonons with their ground state (22 atoms, 48 k-points): 46 s on 16 vCPUs (AMD EPYC).", "r²SCAN DFPT permittivity and Born charges with their ground state (22 atoms, 48 k-points, further k-points of its own for the field's response): 9 s on 16 vCPUs (AMD EPYC).", "r²SCAN+rVV10 single point with band energies, 2 runs (22 atoms, 48 k-points): 7 s (bands at 49 k-points) and 8 s (bands at 197 k-points) on 16 vCPUs (AMD EPYC).", "r²SCAN+rVV10 single point with band energies, 4 runs (22 atoms, 48 k-points): from 6 s (bands at 1 k-point) to 8 s (bands at 11 k-points) on 4 vCPUs (AMD EPYC), summing to 28 s.", "Together these used 21 vCPU-minutes."]}}